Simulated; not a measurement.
{"formula": "MnCuAu2", "space_group": "I4/mmm", "property": "optical response and colour of a metal", "method": {"name": "r²SCAN", "program": "dft", "known_error": "In our tests on 21 metals, its reflectance near 633 nm missed the measured one by 4 percentage points in the median, but by 19 to 28 in copper, TiN and AuAl₂, and in an earlier test by 38 in VN."}, "notes": ["The spectrum is that of independent particles, without local fields or spin–orbit coupling. The free electrons' damping isn't calculated, but taken as 0.1 eV. The transitions between bands are smeared by 0.1 eV, and their lifetimes, which would smooth peaks and dips, are left out.", "A reflectance is a flat surface's at normal incidence, and the colour is that of its mirror reflection in daylight. They and ε are means over polarisations. The film is free-standing and has that mean ε, and the sunlight is AM1.5G. The sphere is far smaller than the wavelength, and a value for a range is a mean over photon energy.", "The lowest plasmon is taken as the first energy at which ε₁ rises through zero with an ε₂ under 2, or under 5 if that zero is sharp.", "The remaining notes are on the crystal's structure and ground state.", "A non-collinear magnetic order, of which none was calculated, may be lower.", "r²SCAN can give a metal moments that are too large, or that the real one lacks, and can choose the wrong order."], "caution": "The crystal's structure or ground state is in some doubt; see the notes after the results.", "values": {"unscreened_plasma_energy_of_free_electrons_eV": 6.24, "polarisation_of_plasmon_and_onset": "across c", "lowest_plasmon_eV": null, "interband_onset_eV": null, "reflectance_percent": {"450 nm": 59, "550 nm": 58, "633 nm": 62, "650 nm": 62}, "permittivity_at_633_nm": {"ε1": -7.1, "ε2": 17}, "interband_ε2": {"0.5 eV": 91, "0.75 eV": 52, "1 eV": 27, "1.25 eV": 23, "1.5 eV": 18, "2 eV": 17, "3 eV": 11, "5 eV": 4.7}, "plasmonic_quality_−ε1/ε2_at_633_nm": 0.42, "colour_CIELAB": {"L*": 81, "a*": 2, "b*": 0, "C*": 2}, "sunlight_absorbed_by_an_opaque_piece_percent": 31, "daylight_through_a_10_nm_film_percent": 26, "width_of_hyperbolic_range_eV": null, "absorption_of_a_small_sphere_in_water_um2_per_um3": {"400 to 700 nm": 18, "700 to 1350 nm": 4.2}, "mean_interband_ε2_from_800_to_2500_nm": 38}, "structure": {"cell": {"a": 4.164, "c": 7.151}, "sites": [["Mn", "2a", 0, 0, 0], ["Cu", "2b", 0, 0, 0.5], ["Au", "4d", 0, 0.5, 0.25]], "relaxed_in": "r²SCAN", "starting_structure": "a calculated one from the Alexandria database"}, "ground_state": {"method": "r²SCAN", "program": "dft", "energy_above_hull_meV_per_atom": 34, "magnetic_order": "antiferromagnetic"}, "notes_on_the_results": {"notes": ["The free electrons' plasma energy is 6.24 eV (6.3 across c and 6.1 along c). The plasmon is given for light polarised across c, where the crystal conducts best. That polarisation's ε₁ first rises through zero at 8.99 eV, but with an ε₂ of 2.7 that is too damped to count as a plasmon. With such a loss a zero counts only if its width is under a fifth of its energy, and this one's width is more than that energy. That polarisation has no plasmon up to 24 eV.", "For light polarised across c, the ε₂ of the transitions between bands is already over 1 at 0.3 eV, the lowest energy that is looked at, so no onset is given.", "At 633 nm, depending on the polarisation, the reflectance runs from 59 to 63%, a contrast of 5 points by the unrounded values.", "The absorption of a small sphere of it in water has no strong, clear peak between 0.5 and 5 eV, but rises to 93 μm² per μm³ by 5 eV. The sphere's plasmon needs ε₁ near −3.5 and a small ε₂.", "From 5.80 eV to 6.32 eV, ε₁ is negative for one polarisation and positive for another. But to count as hyperbolic it has to be larger in size than ε₂ in both, and no such range is 0.05 eV wide. Within that stretch it comes nearest at 6.08 eV, where ε is −0.29 + 4.8i across c and 0.22 + 4.7i along c.", "r²SCAN puts the filled d bands of Cu and Au too high, so any transitions from them begin too low, in a true metal by some tenths of an eV. These are the figures of the magnetic order that is given, and can change much with that order. The plasma energy and colour can be far off if the moments are false. Its magnetic order, with its orbitals, has less symmetry than the structure, and so adds to any difference between polarisations. Domains, or warmth, would average that part out.", "The order of its spins splits polarisations that the structure makes alike, so its contrast between polarisations and any hyperbolic range may owe something to that order, and aren't given as values.", "The remaining notes are on the crystal's structure and ground state.", "In its magnetic order, a distortion strains the crystal by up to 0.4%, which is averaged out in the structure that is given."]}, "run_times": {"this_property": ["r²SCAN single point with independent-particle optics (8 atoms, 1,728 k-points, 122 bands, k·p interpolation between the k-points, spin-polarised): 2.3 min on 16 vCPUs (AMD EPYC)."]}}